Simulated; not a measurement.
{"material": "Mo₃Si on c-BN(001)", "family": "contacts to nitride semiconductors", "design": {"semiconductor": "c-BN", "face": "(001)", "contact": "Mo3Si"}, "name": "Mo₃Si on c-BN(001)", "semiconductor": "c-BN", "semiconductor_face": "(001)", "contact": "Mo3Si", "contact_structure": "A15", "contact_space_group": "Pm-3n", "spin": "none, so any magnetic order is left out", "terminating_element": null, "segregated_element": null, "method": "Periodic cells of alternating semiconductor and contact, each with two interfaces and its own orientation of the contact, which takes the strain. The learned potential PET-MAD chose each cell's endings and arrangement. Our DFT code then relaxed all but the semiconductor's middle in r²SCAN (PAW, 480 eV). A barrier joins r²SCAN's Fermi level to the bulk's HSE06 band edges through the electrostatic potential in that middle, with spin–orbit coupling in the valence edge. It and the interface energy are means of the cell's two interfaces. The interface energy is against the bulk semiconductor and the strained contact, whose strain energy is the learned potential's, at the chemical potentials given, which are in the middle of any range that is left free, and against the pure element for any added atoms. That with no reservoir has each cell at the potentials that favour it least, of those that the two crystals allow. A relaxation has settled once its forces are under 0.12 eV/Å and the next step promises under 0.03 eV, or once they are under 0.35 eV/Å and two steps have gained under 0.03 eV.", "check_against_measurements": {"summary": "This method failed its comparison with measurements on such contacts. Against published electron barriers of 13 contacts on GaN and AlN, it was 1.16 eV off (root mean square), though studies of n-type and p-type layers differ by more than that among themselves. Within one study, the difference between two contacts was 1.00 eV off, which is worse than the 0.42 eV of predicting none. AlGaN₂, BN, most compounds and interface energies are unchecked. That comparison came before the search was made to favour stoichiometric faces, and a rerun of most of its cases was still worse than predicting none. The calculated gaps of GaN and AlN are 3.15 and 5.61 eV, against a measured 3.43 (Liu et al., MRS Proceedings) and 6.02 (Physical Review B 82, 075208, 2010). So these values are this method's, and aren't known to be a real contact's.", "properties": {}}, "notes": ["with one cell, the barrier is that of the arrangement found, and another search could give a different one", "every interface is clean and at 0 K; the search lets the outer 3 to 4 Å of each crystal mix, which for a reactive metal can take up most or all of the contact, as that may be only 11 Å thick", "the search is short and can miss the lowest arrangement, and the barriers have no image lowering or band bending", "the k-mesh is shifted to leave out the zone's centre, so states at a band's very edge aren't sampled; a negative barrier means that the Fermi level lies in the band, and its size is rough", "VASP supplied the band edges' small steps from the k-mesh to the true extrema, and the spin–orbit shift", "in choosing the cells, any more or less N than a stoichiometric face has was priced at whichever end of the semiconductor's range of chemical potentials favours it least"], "electron_barrier_eV": 3.61, "hole_barrier_eV": 2.17, "hse06_band_gap_eV": 5.78, "interface_energy_J_per_m2": 3.99, "interface_energy_with_no_reservoir_J_per_m2": 4.06, "values_are": "means over the cells", "cells_without_a_result": 0, "barrier_standard_error_eV": 0.6, "barrier_standard_error_is": "from the difference between a cell's two interfaces", "chemical_potentials_against_the_elements_eV": {"B": -1.32, "N": -1.32, "Mo": -0.22, "Si": -0.66}, "cells": [{"contact_face": "(100)", "contact_strains_percent": [4.6, 4.6], "area_angstrom2": 26.1, "formula": "B34Mo17N34Si6", "electron_barrier_eV": 3.61, "hole_barrier_eV": 2.17, "interface_energy_J_per_m2": 3.99, "rough_electron_barriers_at_the_semiconductors_upper_and_lower_faces_from_the_field_in_its_middle_eV": [3.02, 4.21], "k_mesh": [6, 6, 1], "largest_force_eV_per_angstrom": 0.189, "relaxation_settled": true, "thickest_mixed_layer_angstrom": 0.0, "contact_atoms": 23, "contact_atoms_over_3.6_angstrom_from_the_semiconductors": 15, "structure_from_the_learned_potential": {"lattice_angstrom": [[5.11, 0.0, 0.0], [0.0, 5.11, 0.0], [-1.838, -0.033, 29.134]], "species": ["Mo", "Mo", "Si", "Mo", "Si", "Mo", "Mo", "B", "B", "N", "N", "N", "N", "B", "B", "B", "B", "N", "N", "N", "N", "B", "B", "B", "B", "N", "N", "N", "N", "B", "B", "B", "B", "N", "N", "N", "N", "B", "B", "B", "B", "N", "N", "N", "N", "B", "B", "B", "B", "N", "N", "N", "N", "B", "B", "B", "B", "N", "N", "N", "N", "B", "B", "B", "B", "N", "N", "N", "N", "B", "B", "B", "B", "N", "N", "Mo", "Mo", "Si", "Mo", "Mo", "Si", "Mo", "Mo", "Mo", "Mo", "Si", "Mo", "Si", "Mo", "Mo", "Mo"], "cartesian_positions_angstrom": [[3.829, 3.798, -10.657], [3.827, 1.314, -10.657], [1.274, 2.556, -10.51], [1.274, 5.107, -9.104], [3.83, 5.113, -8.585], [0.08, 2.55, -8.097], [2.471, 2.55, -8.096], [2.363, -0.006, -7.088], [0.181, -0.008, -7.091], [0.009, 3.847, -6.301], [2.539, 3.848, -6.296], [0.011, 1.249, -6.305], [2.537, 1.25, -6.298], [3.832, 3.828, -5.424], [3.832, 1.282, -5.436], [1.273, 3.803, -5.396], [1.272, 1.302, -5.398], [3.827, 2.549, -4.517], [3.832, 0.007, -4.504], [1.281, 5.108, -4.493], [1.276, 2.552, -4.491], [2.554, 2.556, -3.608], [2.562, -0.001, -3.61], [5.106, 2.556, -3.611], [5.108, -0.0, -3.612], [2.555, 3.832, -2.71], [2.555, 1.278, -2.71], [5.11, 3.832, -2.71], [5.11, 1.278, -2.71], [3.832, 1.278, -1.807], [3.832, 3.832, -1.807], [1.278, 1.278, -1.807], [1.278, 3.832, -1.807], [3.832, 2.555, -0.903], [3.832, 5.11, -0.903], [1.278, 2.555, -0.903], [1.278, 5.11, -0.903], [0.0, 0.0, 0.0], [0.0, 2.555, 0.0], [2.555, 0.0, 0.0], [2.555, 2.555, 0.0], [0.0, 1.278, 0.903], [0.0, 3.832, 0.903], [2.555, 1.278, 0.903], [2.555, 3.832, 0.903], [1.278, 3.832, 1.807], [1.278, 1.278, 1.807], [3.832, 3.832, 1.807], [3.832, 1.278, 1.807], [1.278, 5.11, 2.71], [1.278, 2.555, 2.71], [3.832, 5.11, 2.71], [3.832, 2.555, 2.71], [2.565, 2.56, 3.612], [2.56, 0.004, 3.597], [-0.009, 2.558, 3.613], [-0.003, 0.007, 3.61], [5.112, 3.838, 4.514], [2.565, 3.848, 4.513], [2.568, 1.27, 4.502], [5.108, 1.279, 4.518], [1.289, 3.847, 5.388], [3.834, 3.84, 5.42], [1.293, 1.27, 5.377], [3.829, 1.279, 5.414], [1.312, 2.556, 6.258], [1.275, 5.116, 6.286], [3.826, 2.556, 6.338], [3.811, 5.117, 6.363], [2.537, 2.559, 7.212], [2.512, 5.156, 7.218], [0.005, -0.006, 7.225], [0.059, 2.538, 7.15], [0.152, 1.282, 8.083], [0.157, 3.807, 8.069], [2.046, 3.839, 9.161], [2.052, 1.304, 9.168], [4.392, 2.499, 9.305], [4.655, 5.033, 9.983], [0.674, 2.538, 11.472], [2.003, 5.096, 11.441], [3.228, 2.537, 11.528], [4.56, 5.071, 12.528], [1.99, 1.242, 13.816], [1.992, 3.811, 13.813], [4.561, 2.524, 13.83], [4.542, 5.078, 15.008], [1.99, 5.078, 16.176], [3.279, 2.52, 16.182], [0.69, 2.52, 16.186], [4.546, 5.076, 17.422]]}, "structure_relaxed_in_r2scan": {"lattice_angstrom": [[5.11, 0.0, 0.0], [0.0, 5.11, 0.0], [-1.772, -0.014, 29.143]], "species": ["Mo", "Mo", "Si", "Mo", "Si", "Mo", "Mo", "B", "B", "N", "N", "N", "N", "B", "B", "B", "B", "N", "N", "N", "N", "B", "B", "B", "B", "N", "N", "N", "N", "B", "B", "B", "B", "N", "N", "N", "N", "B", "B", "B", "B", "N", "N", "N", "N", "B", "B", "B", "B", "N", "N", "N", "N", "B", "B", "B", "B", "N", "N", "N", "N", "B", "B", "B", "B", "N", "N", "N", "N", "B", "B", "B", "B", "N", "N", "Mo", "Mo", "Si", "Mo", "Mo", "Si", "Mo", "Mo", "Mo", "Mo", "Si", "Mo", "Si", "Mo", "Mo", "Mo"], "cartesian_positions_angstrom": [[3.828, 3.794, -10.66], [3.828, 1.317, -10.66], [1.274, 2.555, -10.581], [1.277, 5.109, -9.148], [3.832, 5.111, -8.612], [0.136, 2.555, -8.084], [2.419, 2.553, -8.085], [2.58, -0.002, -7.071], [-0.025, -0.001, -7.072], [0.007, 3.846, -6.317], [2.547, 3.845, -6.317], [0.007, 1.262, -6.317], [2.548, 1.261, -6.318], [3.832, 3.812, -5.432], [3.832, 1.306, -5.432], [1.276, 3.811, -5.422], [1.278, 1.294, -5.426], [3.831, 2.559, -4.516], [3.83, 0.004, -4.518], [1.275, 5.11, -4.511], [1.276, 2.549, -4.511], [2.553, 2.555, -3.615], [2.551, 0.001, -3.619], [5.108, 2.555, -3.615], [5.108, 0.001, -3.62], [2.555, 3.832, -2.71], [2.555, 1.278, -2.71], [5.11, 3.832, -2.71], [5.11, 1.278, -2.71], [3.832, 1.278, -1.807], [3.832, 3.832, -1.807], [1.278, 1.278, -1.807], [1.278, 3.832, -1.807], [3.832, 2.555, -0.903], [3.832, 5.11, -0.903], [1.278, 2.555, -0.903], [1.278, 5.11, -0.903], [0.0, 0.0, 0.0], [0.0, 2.555, 0.0], [2.555, 0.0, 0.0], [2.555, 2.555, 0.0], [0.0, 1.278, 0.903], [0.0, 3.832, 0.903], [2.555, 1.278, 0.903], [2.555, 3.832, 0.903], [1.278, 3.832, 1.807], [1.278, 1.278, 1.807], [3.832, 3.832, 1.807], [3.832, 1.278, 1.807], [1.278, 5.11, 2.71], [1.278, 2.555, 2.71], [3.832, 5.11, 2.71], [3.832, 2.555, 2.71], [2.557, 2.557, 3.61], [2.56, 0.0, 3.602], [-0.003, 2.557, 3.606], [-0.005, -0.001, 3.606], [5.102, 3.834, 4.515], [2.561, 3.84, 4.515], [2.556, 1.271, 4.51], [5.107, 1.277, 4.511], [1.28, 3.84, 5.396], [3.827, 3.839, 5.426], [1.279, 1.272, 5.394], [3.828, 1.272, 5.418], [1.297, 2.554, 6.279], [1.271, 5.112, 6.304], [3.838, 2.554, 6.339], [3.822, 5.11, 6.357], [2.543, 2.513, 7.224], [2.526, 5.146, 7.209], [0.001, 0.004, 7.241], [0.056, 2.556, 7.16], [0.13, 1.3, 8.128], [0.128, 3.813, 8.123], [2.045, 3.849, 9.175], [2.053, 1.244, 9.167], [4.452, 2.553, 9.289], [4.712, 5.103, 10.007], [0.723, 2.546, 11.5], [2.093, 5.099, 11.48], [3.278, 2.539, 11.501], [4.629, 5.1, 12.525], [2.06, 1.255, 13.829], [2.061, 3.835, 13.829], [4.619, 2.543, 13.834], [4.623, 5.097, 15.011], [2.062, 5.097, 16.176], [3.349, 2.542, 16.164], [0.776, 2.542, 16.166], [4.614, 5.097, 17.437]]}}], "notes_on_the_results": {"notes": ["the search could add or remove atoms at the chemical potentials given, as if from a reservoir, and the interface energy includes what that gained; had the two crystals been their only source, with pure elements left over, the same cells would give 4.06 J/m², or less if those elements reacted in turn"]}, "run_times": ["structure search with the learned potential PET-MAD (91 atoms): 657 s on 16 vCPUs (AMD EPYC).", "r²SCAN relaxation in our DFT code (91 atoms): 121 s on 16 vCPUs (AMD EPYC).", "r²SCAN single point in our DFT code (91 atoms): 206 s on 16 vCPUs (AMD EPYC)."]}